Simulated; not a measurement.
{"formula": "La8GeAs5", "space_group": "I-4", "property": "electric field gradients and quadrupole couplings", "method": {"name": "r²SCAN+rVV10", "program": "dft", "known_error": "In our tests on 74 crystals, 83 quadrupole couplings of various elements lay typically 10% from the measured ones, and within 25% four times in five, though small ones can be far off."}, "notes": ["The gradients are for atoms at rest. Vzz is the tensor's principal value of largest size. A coupling is the size of eQVzz/h, for the isotope's tabulated quadrupole moment Q (Stone, IAEA, INDC(NDS)-0833, 2021). A site's number counts its element's sites in the structure's order."], "caution": "Some of these results are doubtful; see the notes after them.", "structure": {"cell": {"a": 9.211, "c": 9.203}, "sites": [["La", "8g", 0.0649, 0.3193, 0.9417], ["La", "8g", 0.0682, 0.1824, 0.3064], ["Ge", "2a", 0, 0, 0], ["As", "2c", 0, 0.5, 0.25], ["As", "8g", 0.1259, 0.2478, 0.625]], "relaxed_in": "r²SCAN+rVV10", "starting_structure": "a calculated one from the Alexandria database"}, "values": {"sites": {"La1": {"Vzz_1e21_V_per_m2": -6.15, "asymmetry": 0.26, "isotope": "139La", "quadrupole_coupling_size_MHz": 30.7, "highest_NQR_line_MHz": 6.53}, "La2": {"Vzz_1e21_V_per_m2": -7.04, "asymmetry": 0.23, "isotope": "139La", "quadrupole_coupling_size_MHz": 35.1, "highest_NQR_line_MHz": 7.47}, "Ge": {"Vzz_1e21_V_per_m2": 2.7, "asymmetry": 0.0, "isotope": "73Ge", "quadrupole_coupling_size_MHz": 12.8, "highest_NQR_line_MHz": 2.14}, "As1": {"Vzz_1e21_V_per_m2": 4.63, "asymmetry": 0.0, "Vzz_axis": "along c", "isotope": "75As", "quadrupole_coupling_size_MHz": 34.8, "highest_NQR_line_MHz": 17.4}, "As2": {"Vzz_1e21_V_per_m2": 5.33, "asymmetry": 0.11, "Vzz_axis": "at right angles to c", "isotope": "75As", "quadrupole_coupling_size_MHz": 40.0, "highest_NQR_line_MHz": 20.1}}}, "ground_state": {"method": "r²SCAN+rVV10", "program": "dft", "energy_above_hull_meV_per_atom": 18, "magnetic_order": "none"}, "notes_on_the_results": {"notes": ["By Löwdin's projections, As1's p orbital along the axis of Vzz holds 1.28 electrons, and the two across it 1.29 each on average; As2's p orbital along the axis of Vzz holds 1.27 electrons, and the two across it 1.29 each on average. These counts move charge from anions to cations, so they compare only between sites with like neighbours, and to about 0.03 electron. In our tests an imbalance of under 0.2 electron followed the gradient poorly.", "At La1, La2 and Ge, a coarser mesh of k-points may change the gradient by up to a quarter, or by 0.04 × 10²¹ V/m² where it is small."]}, "run_times": {"this_property": ["r²SCAN+rVV10 single point with electric field gradients, 2 runs (14 atoms): 23 s (256 k-points) and 36 s (500 k-points) on 16 vCPUs (AMD EPYC).", "r²SCAN+rVV10 single point (14 atoms, 256 k-points): 31 s on 16 vCPUs (AMD EPYC).", "Together these used 24 vCPU-minutes."]}}